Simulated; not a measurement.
{"title": "Diffusion of Y through C49 TiSi₂, by Ti vacancies", "series": ["Guests in C49 TiSi₂, on the Ti site", "Y in silicides, on a metal's site"], "method": "Plane-wave PAW DFT in our DFT code, in a neutral periodic cell of the ideal crystal, of fixed size, at 0 K, with no zero-point energy or spin–orbit coupling. The learned potential PET-OMat-S 1.0 proposed starting structures, and gives none of the values. r²SCAN relaxed them with quicker settings: a 2×2×2 k-mesh, a smearing of 0.2 eV, coarser grids, larger cores for a host's late metals, and plane waves that fade out around 390 eV. r²SCAN's energies are single points at those structures, on a 5×5×5 mesh (interpolated from a coarser one) with that cutoff at 390 eV and a search for lower electronic and magnetic states, and are extrapolated from a smearing of 0.1 eV to none. PBEsol, RPBE and optB86b-vdW gave single points on the coarse mesh, with spin only where r²SCAN has moments and with those structures stretched to each one's own lattice, and take r²SCAN's correction for the mesh.", "search": "The potential found 13 forms and tried 69 paths between them. r²SCAN then made 14 relaxations, screened the saddles that could matter by single points, and made 12 climbing-image elastic bands, from bent starts. No saddle's vibrations were calculated. The search allows one vacancy, within 6.0 Å of the guest, and at most one host atom on a wrong site, so it leaves out clusters of vacancies. This is diffusion through the perfect lattice, while in a real film grain boundaries are often much faster.", "definitions": "The migration barrier is the highest saddle of the lowest path found on which the guest can travel without end, over the defect's lowest form. The pair has to travel as a whole, so the vacancy must also get round the guest, or leave it and come back. A binding energy is positive where the two attract. The activation energies are the highest saddle over the lone guest on its site, with and without the cost of making the vacancy, and hold at low temperature while few guests are paired. But where a vacancy costs less than the binding energy, most guests on these sites are paired in equilibrium, so the one with equilibrium vacancies counts from the pair, and equals the migration barrier. Clusters aren't allowed for. A guest that prefers another sort of site has to pay that difference too. A removed host atom goes to a reservoir at either of two limits. Each is where the host meets that pure element (hexagonal close-packed Ti; diamond-cubic Si) or, if that comes first, where the other element's vacancies cost nothing. Each method has its own limits, which are named as in r²SCAN. These are outer bounds, which ignore antisites, the host's other compounds and any that the guest would form. A relaxation volume is by how much the defect would swell the crystal at a fixed shape (which the bulk modulus also assumes), and directions are on the conventional cell's three axes.", "known_errors": "Against measurements, the main method's activation energies with equilibrium vacancies, taken at a pure element's chemical potential or midway between the two and not at these records' narrower limits, were 51% off on average (2.25 eV, and at worst 101% too high, for Mo in MoSi₂) for 10 cases in TiC, ZrC, NbC, NiAl, MoSi₂, TiSi₂, CoSi₂ and TiN, and 9 were too high. That misses our mark for the values. The other functionals erred alike. The cell's size and the search's limits explain a part. The rest, which wasn't tested, is probably that real samples are off stoichiometry, and diffuse by clusters of defects or along boundaries. So diffusion in a real film may be many decades faster. The barrier wasn't checked apart from the other terms. In tests, a final mesh 1.6 times as dense moved 9 barriers by 0.01 eV on average (0.4% of their size, and 0.03 eV at most), and 21 vacancies' formation energies by 0.03 eV on average (1.4% of their size, and 0.13 eV at most). Cells of twice the size moved 14 barriers by 0.09 eV on average (3.0% of their size, and 0.39 eV at most), and 12 vacancies' formation energies by 0.07 eV on average (2.3% of their size, and 0.29 eV at most). VASP in our DFT code's place moved 7 barriers by 0.01 eV on average (0.3% of their size, and 0.02 eV at most), and 4 vacancies' formation energies by 0.01 eV on average (0.3% of their size, and 0.02 eV at most). The search can miss a lower path or form. Of 53 routes that a test searched again, twice as hard and with other potentials, 4 ended with a saddle or a resting form over 0.1 eV lower, and 2 with one that much higher, by up to 23% of the barrier. Binding energies are less sure in proportion. The denser mesh moved 7 of them by 0.03 eV on average (9% of their size, and 0.06 eV at most), and the larger cells moved 10 by 0.04 eV (10%, and 0.14 eV at most).", "doubts": ["Some of these results are doubtful; see the notes after them."], "host": {"name": "C49 TiSi₂", "structure": "ZrSi₂ type (C49)", "space_group": "Cmcm (63)", "r²SCAN lattice constants, Å": [3.527, 13.514, 3.565], "r²SCAN bulk modulus, GPa": 139, "supercell": "120 sites, at least 13.2 Å from their images", "formation energy, eV per atom": {"r²SCAN": -0.55, "PBEsol": -0.67, "RPBE": -0.52, "optB86b-vdW": -0.57}, "r²SCAN mean Bader charges, e": {"Ti": 1.25, "Si": -0.62}, "r²SCAN chemical potentials, in eV from the pure elements'": {"Ti-rich (where Si vacancies cost nothing)": {"Ti": -0.25, "Si": -0.71}, "Si-rich": {"Ti": -1.66, "Si": 0.0}}}, "values": {"migration barrier, eV": {"r²SCAN": 5.64, "PBEsol": 5.84, "RPBE": 5.23, "optB86b-vdW": 5.44}, "vacancy's formation energy, eV": {"against pure Ti": {"r²SCAN": 2.93, "PBEsol": 2.94, "RPBE": 2.59, "optB86b-vdW": 2.79}, "Ti-rich (where Si vacancies cost nothing)": {"r²SCAN": 2.69, "PBEsol": 2.94, "RPBE": 2.4, "optB86b-vdW": 2.79}, "Si-rich": {"r²SCAN": 1.27, "PBEsol": 0.93, "RPBE": 1.03, "optB86b-vdW": 1.09}}, "activation energy with equilibrium vacancies, eV": {"Ti-rich (where Si vacancies cost nothing)": {"r²SCAN": 8.22, "PBEsol": 8.69, "RPBE": 7.55, "optB86b-vdW": 8.14}, "Si-rich": {"r²SCAN": 6.81, "PBEsol": 6.67, "RPBE": 6.17, "optB86b-vdW": 6.45}}, "binding energy of the lowest pair, eV": {"r²SCAN": 0.1, "PBEsol": 0.09, "RPBE": 0.09, "optB86b-vdW": 0.09}, "activation energy at a fixed concentration of vacancies, eV": {"r²SCAN": 5.54, "PBEsol": 5.75, "RPBE": 5.14, "optB86b-vdW": 5.35}, "r²SCAN binding energy of a pair 5.02 Å apart, partly with the quicker settings, eV": 0.02, "the path's highest hop that moves the guest": {"in which": "the guest moves 3.51 Å", "its top over the lowest pair, eV": {"r²SCAN": 4.87, "PBEsol": 5.08, "RPBE": 4.62, "optB86b-vdW": 4.92}}, "directions": "That barrier is for travel within the (0 1 0) plane or any equivalent. A vacancy that goes further than 6.0 Å from the guest wasn't tried, and might open more directions at that barrier.", "migration barrier in all three dimensions (an upper bound), eV": {"r²SCAN": 6.54, "PBEsol": 6.77, "RPBE": 6.11, "optB86b-vdW": 6.43}, "agreement": "r²SCAN, PBEsol, RPBE and optB86b-vdW put the migration barrier from 5.23 to 5.84 eV, a spread of 11% of r²SCAN's value."}, "rates": {"about": "Each is log₁₀ of a rate in s⁻¹, as ν exp(−E/kT) with that functional's energy. ν is 6.7 THz, the frequency in a sine-shaped well of the limiting hop's r²SCAN height, length and mass. That leaves out the entropy and the number of equivalent hops, which can add two or more decades, and an error of 0.1 eV is 0.75 decades at 400 °C.", "one pair's passages over the highest saddle": {"100 °C": {"r²SCAN": -63.3, "PBEsol": -66.1, "RPBE": -57.8, "optB86b-vdW": -60.7}, "400 °C": {"r²SCAN": -29.4, "PBEsol": -30.9, "RPBE": -26.3, "optB86b-vdW": -27.9}, "800 °C": {"r²SCAN": -13.7, "PBEsol": -14.6, "RPBE": -11.7, "optB86b-vdW": -12.7}}}, "the lowest form, in r²SCAN": {"form": "The guest is on a site of Ti, 0.02 Å from its centre. Empty site: Ti (4.7 Å from the guest).", "guest's nearest atoms' distances, Å": {"Si": [2.67, 2.68, 2.68, 2.7, 2.77, 2.77, 2.81, 2.83, 2.87, 2.88], "Ti": [3.32, 3.33]}, "guest's Bader charge, e": 1.35, "guest's Bader volume, Å³": 12.9, "guest's moment, μB": 0.0, "relaxation volume, Å³": 9.7, "atoms around the guest (x y z from it, Å)": "Si -1.84 0.68 1.82; Si -1.83 0.66 -1.84; Si 1.86 0.66 1.82; Si 1.86 0.66 -1.84; Si 0.02 -2.06 -1.85; Si 1.83 -2.08 -0.01; Si -0.02 -2.15 1.81; Si -1.79 -2.19 0.04; Si -1.80 2.23 -0.02; Si 1.83 2.23 -0.01; Ti 0.01 2.80 1.78; Ti 0.01 2.80 -1.81"}, "the highest saddle, in r²SCAN": {"on a hop in which": "an atom of Ti moves 3.52 Å", "that atom's nearest atoms' distances, Å": {"Si": [2.23, 2.26, 2.44, 2.63, 2.7, 2.86]}, "guest's nearest atoms' distances, Å": {"Si": [2.63, 2.66, 2.66, 2.71, 2.77, 2.78, 2.79, 2.8, 2.87, 3.06], "Ti": [3.32, 3.34]}, "guest's moment, μB": 0.0, "relaxation volume, Å³": 27.0, "atoms around the guest (x y z from it, Å)": "Si 1.81 1.10 1.56; Si -1.80 0.58 1.87; Si 1.80 0.70 -1.83; Si -1.89 0.63 -1.84; Si 1.75 -2.15 -0.03; Si -0.04 -2.06 1.86; Si -0.05 -2.12 -1.82; Si -1.83 -2.12 0.01; Si -1.89 2.16 0.00; Si 1.73 2.52 -0.15; Ti -0.09 2.83 1.75; Ti -0.09 2.78 -1.85; Ti 3.48 -0.07 -0.04"}, "path": {"about": "Energies here are r²SCAN's with the quicker settings, over form A, which is the lowest with the final ones. These hops can be repeated without end, and each round advances the guest by 3.53 Å along [1 0 0] on average.", "forms": {"A": {"energy, eV": 0.0, "form": "The guest is on a site of Ti, 0.02 Å from its centre. Empty site: Ti (4.7 Å from the guest)."}, "B": {"energy, eV": 0.03, "form": "The guest is on a site of Ti, 0.06 Å from its centre. Empty site: Ti (4.8 Å from the guest)."}, "C": {"energy, eV": 0.08, "form": "The guest is on a site of Ti, 0.05 Å from its centre. Empty site: Ti (5.0 Å from the guest)."}, "D": {"energy, eV": 0.48, "form": "The guest is on a site of Ti, 0.05 Å from its centre. Empty site: Ti (3.6 Å from the guest)."}, "E": {"energy, eV": 0.28, "form": "The guest is on a site of Ti, 0.05 Å from its centre. Empty site: Ti (3.5 Å from the guest)."}}, "hops": [{"from": "B", "to": "C", "in which": "an atom of Ti moves 3.34 Å", "top, eV": 5.12}, {"from": "C", "to": "D", "in which": "an atom of Ti moves 3.52 Å", "top, eV": 5.61}, {"from": "D", "to": "C", "in which": "an atom of Ti moves 3.52 Å", "top, eV": 5.61}, {"from": "C", "to": "B", "in which": "an atom of Ti moves 3.34 Å", "top, eV": 5.12}, {"from": "B", "to": "E", "in which": "an atom of Ti moves 3.36 Å", "top, eV": 4.94}, {"from": "E", "to": "E", "in which": "the guest moves 3.51 Å", "top, eV": 4.86}, {"from": "E", "to": "B", "in which": "an atom of Ti moves 3.36 Å", "top, eV": 4.94}]}, "notes_on_the_results": {"doubts": ["A host atom's hop limits the path, and atoms can take wrong sites well under its top. Cycles with two host atoms on wrong sites weren't tried, so the barrier is an upper bound."]}, "run_times": ["r²SCAN relaxation of the perfect supercell, in our DFT code (120 atoms): 64 s on 16 vCPUs (AMD EPYC).", "r²SCAN single points at the full cutoff, on the fine mesh with a search for lower electronic states, and on the coarse mesh, in our DFT code, 10 runs (119 to 120 atoms): 24 to 38 s each on one H100.", "single points in PBEsol, RPBE, optB86b-vdW, in our DFT code, 4 runs (119 to 120 atoms): 10 to 31 s each on one H100.", "relaxations of a reference crystal or molecule in each functional, in our DFT code, 8 runs (2 to 8 atoms): 5 to 69 s each on 8 vCPUs (AMD EPYC, Intel Xeon).", "a search for forms and paths with the learned potential PET-OMat-S 1.0, which only proposes structures (119 atoms): 932 s on 8 vCPUs (AMD EPYC).", "a stretch of the search for the lowest path, which is many r²SCAN relaxations and elastic bands, in our DFT code (119 atoms): 443 s on one H100.", "a search for single sites' forms with the learned potential PET-OMat-S 1.0, which only proposes structures, 2 runs (119 to 120 atoms): 59 to 320 s each on 4 vCPUs (AMD EPYC).", "r²SCAN relaxations of one site, in our DFT code, 2 runs (119 to 120 atoms): 79 to 164 s each on 8 vCPUs (AMD EPYC, AMD EPYC 9755)."]}